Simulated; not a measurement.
{"formula": "Ag4AuBr5", "space_group": "R3m", "property": "Bader charges", "method": {"name": "r²SCAN+rVV10, with Bader's analysis of the density", "program": "our DFT code", "known_error": "In our tests on over 100 crystals, our DFT code's and VASP's mean charges of an element differed by 0.01 e in the median, and by about 0.3 e at most, in perchlorates, where our DFT code's match a calculation with all the electrons."}, "notes": ["Sites are numbered by element in the order of the structure's list, and are given only where an element's atoms differ by 0.05 e or more.", "A Bader charge is not an oxidation state: in a salt it's usually smaller, and in an alloy it also counts how the atoms share the space.", "Our own script averages the atoms' charges, and gives any maximum of the density on a bond between two like atoms of a non-metal or metalloid to those atoms.", "The values leave out spin–orbit coupling.", "The remaining notes are on the crystal's structure and ground state.", "The ground state's two gaps alone don't show whether spin–orbit coupling has inverted the bands.", "r²SCAN+rVV10 puts Cu's and Ag's filled d levels too high, so such a compound's gap is typically 1 to 2 eV too narrow, and can close.", "With spin–orbit coupling a gap in r²SCAN+rVV10 is usually too narrow, unless the bands are inverted, so it needn't be nearer the real one than the gap without."], "structure": {"cell": {"a": 4.483, "c": 49.907}, "sites": [["Ag", "3a", 0, 0, 0], ["Ag", "3a", 0, 0, 0.1984], ["Ag", "3a", 0, 0, 0.4003], ["Ag", "3a", 0, 0, 0.5991], ["Au", "3a", 0, 0, 0.7938], ["Br", "3a", 0, 0, 0.0553], ["Br", "3a", 0, 0, 0.2536], ["Br", "3a", 0, 0, 0.4559], ["Br", "3a", 0, 0, 0.6544], ["Br", "3a", 0, 0, 0.8524]], "relaxed_in": "r²SCAN+rVV10", "starting_structure": "a calculated one from the Alexandria database"}, "values": {"mean_charges_e": {"Ag": 0.49, "Au": 0.25, "Br": -0.44}, "charges_of_unlike_sites_e": {"Br1": -0.48, "Br2": -0.48, "Br3": -0.27, "Br4": -0.49, "Br5": -0.47}, "mean_basin_volumes_Å3": {"Ag": 24.4, "Au": 28.2, "Br": 32.7}}, "ground_state": {"method": "r²SCAN+rVV10", "program": "our DFT code", "energy_above_hull_meV_per_atom": 136, "magnetic_order": "none"}, "run_times": {"this_property": ["Our DFT code, r²SCAN+rVV10 single point with Bader charges (10 atoms, 169 k-points): 74 s on 4 vCPUs (Intel Xeon)."]}}